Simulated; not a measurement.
{"formula": "Na2Ga2GeS6", "space_group": "Fdd2", "property": "relaxed structure and ground state", "method": {"name": "OFR2", "program": "VASP 6.6.1", "in_general": "The crystal is relaxed with density functional theory in VASP, a plane-wave PAW code, using OFR2, a meta-GGA functional that takes the density's Laplacian in place of the orbitals' kinetic energy, with spin. DFT starts from a learned potential's guess (PET-MAD or PET-OMat) where that lies near the starting structure, and from the starting structure too where the guess goes far. A few collinear magnetic orders are tried wherever a moment survives, and the relaxation keeps the starting symmetry unless such an order lowers it. All this is at 0 K, for perfectly ordered crystals, without zero-point energy, spin–orbit coupling, a Hubbard U or long-range dispersion forces. VASP gives the energies, forces and stresses, and our own optimiser moves the atoms and the cell, with the stress corrected for the finite cutoff. In our tests 14 of 17 magnets with up to four atoms gave a result, for 4 to 38 core-hours each, and most larger ones hadn't after three hours on 16 CPUs. Its stress missed its energy's slope by enough to move the volumes of elemental H, Mn and Fe by 4 to 5%, and its forces on Zr were noisy by up to 0.08 eV/Å. Two elements that it doesn't take here converged in it to energies that seem too low by over 0.1 eV per atom, and a compound could do the same.", "caveats": ["In our tests this functional took one or more elements, which it isn't run on, to energies that seem too low by over 0.1 eV per atom. A compound could do the same."]}, "values": {"volume_Å3_per_atom": 23.12, "density_g_per_cm3": 2.94, "formation_energy_eV_per_atom": -0.866, "band_gap_eV": 2.89, "least_direct_gap_eV": 2.89, "magnetic_order": "none"}, "structure": {"cell": {"a": 12.55, "b": 22.432, "c": 7.226}, "sites": [["Na", "16b", 0.0825, 0.2038, 0], ["Ga", "16b", 0.11, 0.1168, 0.5385], ["Ge", "8a", 0, 0, 0.2507], ["S", "16b", 0.0476, 0.4236, 0.5759], ["S", "16b", 0.0631, 0.36, 0.073], ["S", "16b", 0.1099, 0.2721, 0.6761]], "relaxed_in": "OFR2", "starting_structure": "a measured one from the Crystallography Open Database", "before_relaxation": {"space_group": "Fdd2", "cell": {"a": 12.405, "b": 22.73, "c": 7.274}, "sites": [["Na", "16b", 0.0814, 0.2052, 0], ["Ga", "16b", 0.1151, 0.1153, 0.5307], ["Ge", "8a", 0, 0, 0.259], ["S", "16b", 0.0478, 0.4241, 0.5792], ["S", "16b", 0.0608, 0.3635, 0.0667], ["S", "16b", 0.1069, 0.2725, 0.6837]]}}, "measured": ["Measured at an unlisted temperature: a = 12.405 Å, b = 22.730 Å and c = 7.274 Å (Yohannan and Vidyasagar, Journal of Solid State Chemistry, 2016; COD 1561497). The relaxed volume is 0.8% smaller. In the measured cell, the relaxed fractional coordinates put every atom within 0.10 Å of its measured place."], "notes_on_the_results": {"notes": ["Relaxed Na₂Ga₂GeS₆: space group Fdd2, 22 atoms in the primitive cell, 23.12 Å³ per atom, 2.94 g/cm³", "Neighbours: Na has 6 S (4 at 2.78 to 2.88 and 2 at 3.34 to 3.55 Å) [1 more S at 3.86 Å]. Ga has 4 S at 2.25 to 2.31 Å [GaS₄ tetrahedron, angles 101 to 116°]. Ge has 4 S (2 at 2.21 and 2 at 2.22 Å) [GeS₄ tetrahedron]. S1 has 1 Ge at 2.21 Å, 1 Ga at 2.31 Å (Ge–S–Ga 101°) and 2 Na at 2.88 and 3.34 Å. S2 has 2 Ga at 2.25 and 2.28 Å (107° apart) and 2 Na at 2.79 and 3.55 Å. S3 has 1 Ge at 2.22 Å, 1 Ga at 2.30 Å (Ge–S–Ga 106°) and 2 Na at 2.78 and 2.82 Å. The shortest Ga–Ge distance is 3.48 Å, Ga–Ga 3.64 Å and Na–Ga 3.83 Å.", "Formation energy: −0.866 eV per atom, from bcc Na (space group Im-3m), α-Ga (space group Cmce), Ge (space group Fd-3m) and orthorhombic S₈ (space group Fddd).", "Magnetism: no moments survive from a start with parallel spins.", "Band gap (OFR2): 2.89 eV, direct, at Γ."]}, "run_times": {"this_calculation": ["VASP, OFR2 single point, 2 runs (22 atoms): 4.1 min (15 k-points, spin-polarised, light settings) and 14 min (48 k-points) on 16 vCPUs.", "The learned potential PET-OMat, finite-difference Hessian to precondition DFT's relaxation (22 atoms): 12 s on 4 vCPUs (AMD EPYC).", "VASP, OFR2 relaxation (22 atoms, 15 k-points, 3 steps): 14 min on 16 vCPUs (AMD EPYC).", "VASP, OFR2 single point with band energies (22 atoms, 20 k-points, bands at 31 k-points): 9.5 min on 16 vCPUs (AMD EPYC).", "Together these used 11 vCPU-hours."]}}